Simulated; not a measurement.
{"formula": "BaGa2Sn", "space_group": "Pnma", "property": "relaxed structure and formation energy", "method": {"name": "r²SCAN", "program": "dft", "known_error": "On alloys and other crystals with few anions or none in our tests, it missed measured formation enthalpies by 0.05 eV per atom and volumes by 1.5% on average. Its competing phases and elements may have used any of our builds. Put on one zero, their energies agreed within 0.13 meV per atom in nine of ten, but about one magnetic run in fifty ended in another state."}, "notes": ["A learned potential took the relaxation's first steps, and DFT finished it. No distortion of lower symmetry was looked for, except any that an order of spins or orbitals brings, so the crystal may be unstable against one.", "The values with spin–orbit coupling rest on a further run, with no atom moved. All the others leave it out.", "The hull is built from a list of measured and predicted phases of these elements, in the same method. Most of those were relaxed by a learned potential and then loosely by DFT, which in a few left the potential's cell as it was.", "The states at the Fermi level are averaged over about 0.1 eV.", "A label such as Ga1 counts that element's sites, in the structure's order.", "The formation energy is relative to bcc Ba, α-Ga and grey Sn.", "Our list of phases has no other structure of this formula, so none was compared.", "r²SCAN puts grey tin, the reference for Sn, about 0.1 eV per atom too far below white tin, the metal (against the real difference in Mehl et al., arXiv:2010.07168). So a metal's formation energy can be about 0.1 eV too high for each Sn atom, as our fit to measured intermetallics also finds, with a wide scatter. That changes its energy above the hull only where elemental Sn is a competing phase."], "structure": {"cell": {"a": 7.773, "b": 4.708, "c": 11.934}, "sites": [["Ba", "4c", 0.1317, 0.25, 0.1329], ["Ga", "4c", 0.0324, 0.25, 0.6589], ["Ga", "4c", 0.1899, 0.25, 0.8468], ["Sn", "4c", 0.1444, 0.25, 0.4319]], "relaxed_in": "r²SCAN", "before_relaxation": {"source": "a calculated one from the Alexandria database", "space_group": "Pnma", "cell": {"a": 7.807, "b": 4.752, "c": 12.088}, "sites": [["Ba", "4c", 0.1366, 0.25, 0.1331], ["Ga", "4c", 0.0302, 0.25, 0.6588], ["Ga", "4c", 0.1821, 0.25, 0.8496], ["Sn", "4c", 0.1479, 0.25, 0.4325]]}}, "values": {"formation_energy_eV_per_atom": -0.512, "energy_above_hull_meV_per_atom": 67, "cohesive_energy_eV_per_atom": 3.26, "band_gap_eV": 0.0, "states_at_fermi_level_per_eV_per_atom": 0.27, "unenhanced_sommerfeld_coefficient_mJ_per_K2_per_mol_of_atoms": 0.64, "density_g_per_cm3": 6.01, "volume_Å3_per_atom": 27.3, "magnetic_order": "none", "formation_energy_with_spin_orbit_eV_per_atom": -0.512, "band_gap_with_spin_orbit_eV": 0.0, "states_at_fermi_level_with_spin_orbit_per_eV_per_atom": 0.27, "dimensions_of_bonding": 3, "is_polar": false, "nearest_neighbours_Å": {"Ga–Ga": 2.55, "Ga–Sn": 2.85, "Ba–Ga": 3.44}, "neighbours": {"Ba": "9 Ga at 3.44 to 3.74 Å and 4 Sn (1 at 3.57, 2 at 3.79 and 1 at 3.87 Å) [1 more Sn at 4.06 Å]", "Ga1": "2 Ga at 2.55 and 2.66 Å, 3 Sn (1 at 2.85 and 2 at 2.93 Å) and 4 Ba (2 at 3.53 and 2 at 3.65 Å)", "Ga2": "2 Ga at 2.55 and 2.66 Å, 2 Sn at 2.87 Å and 5 Ba (3 at 3.44 and 2 at 3.74 Å)", "Sn": "5 Ga (1 at 2.85, 2 at 2.87 and 2 at 2.93 Å), 4 Ba (1 at 3.57, 2 at 3.79 and 1 at 3.87 Å) and 2 Sn at 3.64 Å [1 more Ba at 4.06 Å]"}, "lowest_mixture_of_other_formulas": [{"formula": "BaGa4", "space_group": "I4/mmm", "share_of_atoms": 0.625, "formation_energy_eV_per_atom": -0.509, "structure_is_from": "the Materials Project"}, {"formula": "BaSn2", "space_group": "P-3m1", "share_of_atoms": 0.375, "formation_energy_eV_per_atom": -0.696, "structure_is_from": "the Materials Project"}], "energy_above_that_mixture_meV_per_atom": 67}, "notes_on_the_results": {"notes": ["No moments survive from a start with parallel spins.", "It has no gap, as the valence and conduction bands overlap, by at least 0.38 eV.", "With spin–orbit coupling it has no gap, as the valence and conduction bands overlap by at least 0.38 eV. Without it there is none, as they overlap by at least 0.38 eV. The two overlaps come from different k-points, so a change in them needn't all be the coupling's."]}, "run_times": {"relaxation_and_ground_state": ["The learned potential PET-MAD, first guess at the structure, which DFT may not use (16 atoms): 10 s on 4 vCPUs (AMD EPYC).", "r²SCAN single point, 2 runs (16 atoms): 23 s (96 k-points, light settings) and 27 s (24 k-points, spin-polarised) on 4 vCPUs (Intel Xeon).", "r²SCAN single point, 2 runs (16 atoms): 9 s (96 k-points, spin-polarised, light settings) and 11 s (210 k-points) on 16 vCPUs.", "r²SCAN relaxation (16 atoms, 96 k-points, 5 steps): 25 s on 16 vCPUs (Intel Xeon).", "r²SCAN single point with band energies, 3 runs (16 atoms, 120 k-points): from 24 s (bands at 57 k-points) to 35 s (bands at 102 k-points) on 16 vCPUs (Intel Xeon), summing to 85 s.", "r²SCAN single point with density of states (16 atoms, 48 k-points, 384-point k-mesh for the density of states): 26 s on 16 vCPUs (Intel Xeon).", "r²SCAN+SOC single point with density of states (16 atoms, 48 k-points, 384-point k-mesh for the density of states): 65 s on 16 vCPUs (Intel Xeon).", "r²SCAN+SOC single point with band energies (16 atoms, 48 k-points, bands at 16 k-points): 36 s on 16 vCPUs (Intel Xeon).", "Together these used 73 vCPU-minutes."]}}